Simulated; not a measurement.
{"formula": "Li2(OH)I", "space_group": "Pnma", "property": "band gap", "method": {"name": "HSE06, without phonons or spin–orbit coupling, but for the values that name the coupling", "program": "dft"}, "notes": ["The change that spin–orbit coupling makes to the gap is from HSE06 made self-consistent with it.", "Coordinates of k are in the reciprocal axes of the conventional cell."], "caution": "The crystal's structure or ground state is in some doubt; see the notes after the results.", "structure": {"cell": {"a": 10.335, "b": 5.556, "c": 6.664}, "sites": [["Li", "8d", 0.1095, 0.0004, 0.061], ["O", "4c", 0.4804, 0.25, 0.4177], ["H", "4c", 0.4499, 0.25, 0.2804], ["I", "4c", 0.3258, 0.25, 0.9154]], "relaxed_in": "r²SCAN", "starting_structure": "a calculated one from the Materials Project"}, "values": {"band_gap_eV": 5.45, "gap_type": "indirect", "valence_top_at": "zone-boundary point k = (0, 0.5, 0.5)", "conduction_bottom_at": "Γ", "least_direct_gap_eV": 5.49, "least_direct_gap_at": "Γ", "band_gap_with_spin_orbit_eV": 5.18, "gap_type_with_spin_orbit": "direct, or nearly so", "least_direct_gap_with_spin_orbit_eV": 5.18}, "ground_state": {"method": "r²SCAN", "program": "dft", "energy_above_hull_meV_per_atom": 0, "band_gap_eV": 4.98, "band_gap_with_spin_orbit_eV": 4.74, "magnetic_order": "none"}, "notes_on_the_results": {"notes": ["The remaining notes are on the crystal's structure and ground state.", "The competing phase LiI in space group P6_3mc has its ions in tetrahedra, and isn't the usual form, which is rock salt."], "on_the_method": {"known_error": "In our tests on crystals other than halides to which it gave 4 to 6 eV, HSE06 missed 14 measured band gaps by 0.4 eV on average, nearly always too narrow, and 28 edges of absorption by as much, either way."}}, "run_times": {"this_property": ["HSE06 single point with band energies, 2 runs (20 atoms): 15 s (12 k-points, bands at 1 k-point) and 25 s (18 k-points, bands at 7 k-points) on 16 vCPUs (AMD EPYC).", "HSE06+SOC single point with band energies (20 atoms, 12 k-points, bands at 1 k-point): 1.7 min on 16 vCPUs (AMD EPYC).", "Together these used 38 vCPU-minutes."]}}